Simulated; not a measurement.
{"formula": "Pd6Pt5Cu", "space_group": "Cmmm", "property": "orbital make-up of the electronic states", "method": {"name": "r²SCAN, with Löwdin's projections of the states", "program": "our DFT code", "known_error": "In our tests on 61 crystals, our DFT code and VASP agreed within 0.05 eV on a centre and 1 point on a share nine times in ten, but another choice of orbitals often changes a share by 10 to 60% of itself, and typically moves a centre by 0.1 eV, or by 0.3 for an early metal's d and 0.7 for a metal's p."}, "notes": ["Our DFT code projects the states on free atoms' orbitals, made orthogonal by Löwdin's method, and our own script averages over energy, so counts and shares are approximate.", "A shell's centre is the mean energy of the middle 80% of its filled states, over all its element's atoms, and its marks are the means around their 10% and 90% points. Its count includes its share of the bonds, so a formally empty shell has one too.", "Energies are from the Fermi level, and states are counted down to −12 eV. A shell may have gaps between its marks, so its centre is a mean and needn't be a level. Weight in a distant band can pull a mark far out, and the centre too.", "Densities of states are of both spins, and are converged to about 5%, except beside narrow peaks and in dips. Those at the Fermi level are averaged over about 0.1 eV, so beside a steep edge they take in its tail.", "The rest of the states lies in shells that aren't named, such as most elements' outer s, or in no orbital, as between the atoms. Most metals' empty p shells aren't projected on, so their neighbours' counts and shares take in part of that weight.", "These states are calculated without spin–orbit coupling, which would split Pt 5d."], "structure": {"cell": {"a": 3.916, "b": 11.671, "c": 7.769}, "sites": [["Pd", "4k", 0, 0, 0.2569], ["Pd", "8n", 0, 0.3344, 0.2558], ["Pt", "2b", 0.5, 0, 0], ["Pt", "4i", 0, 0.165, 0], ["Pt", "4j", 0, 0.1632, 0.5], ["Cu", "2c", 0.5, 0, 0.5]], "relaxed_in": "r²SCAN", "starting_structure": "a calculated one from the Alexandria database"}, "values": {"filled_shells": {"Pd 4d": {"electrons_per_atom": 9.2, "centre_eV": -2.77, "lower_mark_eV": -5.2, "upper_mark_eV": -0.5}, "Pt 5d": {"electrons_per_atom": 9.0, "centre_eV": -3.03, "lower_mark_eV": -5.4, "upper_mark_eV": -0.5}, "Cu 3d": {"electrons_per_atom": 9.8, "centre_eV": -1.99, "lower_mark_eV": -3.7, "upper_mark_eV": -0.7}}, "states_at_the_fermi_level_per_eV_per_atom": 1.61, "mean_states_per_eV_per_atom_in_ranges_from_the_fermi_level": {"−1.5 to 0 eV": 1.65, "−0.3 to 0 eV": 2.07, "0 to 0.3 eV": 1.04, "0 to 1.5 eV": 0.48}, "shares_at_the_fermi_level_percent": {"Pd 4d": 49, "Pt 5d": 43, "Cu 3d": 4, "the rest": 4}, "states_at_the_fermi_level_per_eV_per_atom_of_its_element": {"Pd 4d": 1.57, "Pt 5d": 1.67, "Cu 3d": 0.69}}, "ground_state": {"method": "r²SCAN", "program": "our DFT code", "energy_above_hull_meV_per_atom": 22, "magnetic_order": "none"}, "notes_on_the_results": {"notes": ["Within 1.5 eV of the Fermi level the density of states, per eV and atom and averaged over about 0.1 eV, is highest (2.17) at −0.15 eV. Within 1.5 eV of the Fermi level it is lowest (0.25) at +0.85 eV."]}, "run_times": {"this_property": ["Our DFT code, r²SCAN single point with density of states (12 atoms, 500 k-points, 2,916-point k-mesh for the density of states): 64 s on 16 vCPUs (AMD EPYC)."]}}